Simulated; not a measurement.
{"formula": "Ba4Y2Cu6NiO15", "space_group": "Cm", "property": "orbital make-up of the electronic states", "method": {"name": "r²SCAN+U (U = 3 eV on Cu and 2.4 eV on Ni), with Löwdin's projections of the states", "program": "our DFT code", "known_error": "In our tests on eleven compounds of Cr to Ni, VASP's U, which acts on other orbitals than our DFT code's, gave the d states 1 to 9 points more of the valence edge, in one made the lowest empty state another band's, and moved the d states' centre up by up to 0.4 eV and the anion's p down by up to 0.6 in the five where those were compared, while another choice of orbitals often changes a share by 10 to 60% of itself."}, "notes": ["Our DFT code projects the states on free atoms' orbitals, made orthogonal by Löwdin's method, and our own script averages over energy, so counts and shares are approximate.", "A shell's centre is the mean energy of the middle 80% of its filled states, over all its element's atoms, and its marks are the means around their 10% and 90% points. Its count includes its share of the bonds, so a formally empty shell has one too.", "What a shell has below the lowest energy that is counted, as in the 2s bands of N, O and F, is left out, so its count can be short.", "Energies are from the Fermi level, and states are counted down to −12 eV, or −17 for Ba 5p. A shell may have gaps between its marks, so its centre is a mean and needn't be a level. Weight in a distant band can pull a mark far out, and the centre too.", "The U lowers the filled states of the shell that it acts on and raises the empty ones, so these figures depend on its size.", "Densities of states are of both spins, and are converged to about 5%, except beside narrow peaks and in dips. Those at the Fermi level are averaged over about 0.1 eV, so beside a steep edge they take in its tail.", "The rest of the states lies in shells that aren't named, such as most elements' outer s, or in no orbital, as between the atoms. Most metals' empty p shells aren't projected on, so their neighbours' counts and shares take in part of that weight.", "The empty d shell of Ba is projected on for the shares, and not for the counts.", "The d shells of Ba and Y are wide enough to take in part of the neighbours' states, so their weight in the filled states and at the Fermi level can be too high.", "These states are calculated without spin–orbit coupling, which would split Ba 5p.", "The remaining notes are on the crystal's structure and ground state.", "r²SCAN+U can choose the wrong magnetic order, or give one to a crystal that really has none.", "With a U, an order of the d orbitals can distort a crystal far more than it really does."], "caution": "The crystal's structure or ground state is in some doubt; see the notes after the results.", "structure": {"cell": {"a": 7.714, "b": 7.744, "c": 25.211, "beta": 94.39}, "sites": [["Ba", "4b", 0, 0.25, 0], ["Ba", "4b", 0.0426, 0.25, 0.17], ["Ba", "4b", 0.1157, 0.2501, 0.4625], ["Ba", "4b", 0.427, 0.2498, 0.7082], ["Y", "4b", 0.0789, 0.25, 0.3155], ["Y", "4b", 0.4634, 0.25, 0.8539], ["Cu", "2a", 0.1555, 0, 0.6237], ["Cu", "2a", 0.1968, 0, 0.7875], ["Cu", "2a", 0.2301, 0, 0.9205], ["Cu", "2a", 0.2713, 0, 0.0851], ["Cu", "2a", 0.3125, 0, 0.2498], ["Cu", "2a", 0.3859, 0, 0.5435], ["Cu", "2a", 0.6564, 0, 0.6237], ["Cu", "2a", 0.6969, 0, 0.7876], ["Cu", "2a", 0.7301, 0, 0.9204], ["Cu", "2a", 0.7713, 0, 0.0851], ["Cu", "2a", 0.8125, 0, 0.2498], ["Cu", "2a", 0.8855, 0, 0.5423], ["Ni", "2a", 0.3478, 0, 0.3908], ["Ni", "2a", 0.8465, 0, 0.3857], ["O", "2a", 0.0652, 0, 0.2599], ["O", "2a", 0.0882, 0, 0.3726], ["O", "2a", 0.1372, 0, 0.5493], ["O", "2a", 0.1731, 0, 0.6961], ["O", "2a", 0.2529, 0, 0.0117], ["O", "2a", 0.2897, 0, 0.1585], ["O", "2a", 0.3671, 0, 0.4685], ["O", "2a", 0.4044, 0, 0.6193], ["O", "2a", 0.4492, 0, 0.7975], ["O", "2a", 0.4777, 0, 0.9106], ["O", "2a", 0.5649, 0, 0.2599], ["O", "2a", 0.5982, 0, 0.3726], ["O", "2a", 0.6375, 0, 0.5493], ["O", "2a", 0.6746, 0, 0.6961], ["O", "2a", 0.7529, 0, 0.0118], ["O", "2a", 0.7897, 0, 0.1585], ["O", "2a", 0.8668, 0, 0.4667], ["O", "2a", 0.9051, 0, 0.6184], ["O", "2a", 0.9495, 0, 0.7976], ["O", "2a", 0.9776, 0, 0.9106], ["O", "4b", 0.199, 0.2502, 0.796], ["O", "4b", 0.2273, 0.2501, 0.9092], ["O", "4b", 0.2713, 0.25, 0.0852], ["O", "4b", 0.3154, 0.2498, 0.2612], ["O", "4b", 0.3436, 0.2557, 0.374]], "relaxed_in": "r²SCAN+U (U = 3 eV on Cu and 2.4 eV on Ni)", "starting_structure": "a calculated one from the Materials Project"}, "values": {"filled_shells": {"Ba 5p": {"electrons_per_atom": 5.9, "centre_eV": -10.95, "lower_mark_eV": -11.4, "upper_mark_eV": -9.5}, "Y 4d": {"electrons_per_atom": 1.2, "centre_eV": -3.3, "lower_mark_eV": -5.7, "upper_mark_eV": -1.5}, "Cu 3d": {"electrons_per_atom": 9.2, "centre_eV": -3.91, "lower_mark_eV": -5.5, "upper_mark_eV": -1.6}, "Ni 3d": {"electrons_per_atom": 8.1, "centre_eV": -3.61, "lower_mark_eV": -5.7, "upper_mark_eV": -1.2}, "O 2p": {"electrons_per_atom": 5.2, "centre_eV": -2.55, "lower_mark_eV": -5.5, "upper_mark_eV": -0.8}}, "states_at_the_fermi_level_per_eV_per_atom": 0.15, "mean_states_per_eV_per_atom_in_ranges_from_the_fermi_level": {"−1.5 to 0 eV": 0.83, "−0.3 to 0 eV": 0.26, "0 to 0.3 eV": 0.085, "0 to 1.5 eV": 0.08}, "shares_at_the_fermi_level_percent": {"O 2p": 69, "Cu 3d": 21, "Ni 3d": 2, "Ba 5d": 1, "the rest": 7}, "states_at_the_fermi_level_per_eV_per_atom_of_its_element": {"Ba 5d": 0.014, "Y 4d": 0.005, "Cu 3d": 0.15, "Ni 3d": 0.068, "O 2p": 0.19}}, "ground_state": {"method": "r²SCAN+U", "program": "our DFT code", "energy_above_hull_meV_per_atom": 19, "magnetic_order": "ferrimagnetic", "kind_of_order_is_decided_in_this_method": false}, "notes_on_the_results": {"notes": ["Within 1.5 eV of the Fermi level the density of states, per eV and atom and averaged over about 0.1 eV, is highest (1.38) at −1.10 eV. It stays above half of that from −2.18 to −0.68 eV, which reaches beyond those 1.5 eV. Within 1.5 eV of the Fermi level it is lowest (0.060) at +0.35 eV.", "The remaining notes are on the crystal's structure and ground state.", "The crystal's relaxation began in space group Amm2 with 28 atoms in the primitive cell, and didn't keep that symmetry.", "The electrons with a U may settle in several states, and this is the lowest that a search found in this cell.", "The crystal comes out as a metal with its U, which suits insulators: a U favours moments, and an order of charges or orbitals that would open a gap can be missed."]}, "run_times": {"this_property": ["Our DFT code, r²SCAN+U single point with density of states, 4 runs (56 atoms, 432-point k-mesh for the density of states, spin-polarised): from 30 min (147 k-points) to 2.1 h (300 k-points) on 32 vCPUs (AMD EPYC), summing to 3.7 h.", "Of these, the runs added for the analysis of the shells (methods run: r²SCAN+U) used 83 vCPU-hours.", "Of these, the runs added for the analysis of the Fermi level (methods run: r²SCAN+U) used 34 vCPU-hours.", "A calculation may also rest on runs that weren't added for it."]}}